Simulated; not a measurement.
{"formula": "Fe5SiB2", "space_group": "I4/mcm", "property": "surface energy and work function", "of": {"face": "(1 1 0)", "terminations": ["half a plane of B, with 2 Fe at 0.40 Å beneath it as cut", "half a plane of B, with Fe4B2 at 0.92 Å beneath it as cut"]}, "method": {"name": "r²SCAN on a slab", "program": "dft", "known_error": "In our r²SCAN tests on four faces of Fe and Ni, work functions were 0.25 to 1.0 eV too low, and Fe's mean surface energy matched measurement; other magnets' are untested."}, "notes": ["The slab was started in the crystal's magnetic order, and no other was tried at the face.", "The surface stress is rough: in our test on one face of a metal, it went from 0.8 to 1.9 N/m with the mesh and the thickness.", "The moments are sizes, for each element's outermost atoms, however deep those lie. Each is within a sphere whose radius is about 0.4 of its atom's shortest bond, so a change in that bond at the face changes the value by that alone.", "The cut leaves half of one plane on each side, and a face that ends in a whole plane can have very different values.", "The cut breaks 34.8 Fe–Fe (2.50 to 2.92 Å), 24.8 Fe–B (2.15 to 2.22 Å), 9.9 Fe–Si (2.36 Å) and 1.2 B–B (1.84 Å) bonds per nm², for the two new faces together.", "The slab's two sides differ, so its energy and stress are their means, and any pair of numbers is in the order of the terminations.", "The slab is bare and stoichiometric. A learned potential (PET-OMat) chose its cut and starting positions, from which r²SCAN relaxed it, with its middle held. A reconstruction may have been missed, and no other thickness was tried.", "The remaining notes are on the crystal's structure and ground state.", "r²SCAN can give a metal moments that are too large, or that the real one lacks, and can choose the wrong order."], "values": {"mean_surface_energy_J_per_m2": 2.54, "work_function_eV": [4.7, 4.78], "mean_tensile_surface_stress_averaged_over_directions_N_per_m": 3.2, "outer_atoms_move_out_from_slab_middle_A": [{"B": -0.39}, {"B": -0.2}], "moment_within_spheres_of_topmost_atoms_μB": [{"Fe": 2.45}, {"Fe": 2.52}], "their_moment_within_spheres_in_the_crystal_μB": [{"Fe": 2.29}, {"Fe": 2.29}]}, "structure": {"cell": {"a": 5.549, "c": 10.262}, "sites": [["Fe", "4c", 0, 0, 0], ["Fe", "16l", 0.1683, 0.6683, 0.1381], ["Si", "4a", 0, 0, 0.25], ["B", "8h", 0.3825, 0.8825, 0]], "relaxed_in": "r²SCAN", "starting_structure": "a calculated one from the Materials Project", "slab": {"atoms": 96, "thickness_A": 11.8, "surface_cell": {"a": 6.46, "b": 12.84, "gamma": 103.9}}}, "ground_state": {"method": "r²SCAN", "program": "dft", "energy_above_hull_meV_per_atom": 0, "magnetic_order": "ferromagnetic"}, "notes_on_the_results": {"notes": ["Another cut of this face gives 2.43 J/m², as the mean of its two sides."]}, "run_times": {"this_property": ["The learned potential PET-OMat, first guess at the structure, which DFT may not use (16 atoms): 8 s on 4 vCPUs (Intel Xeon).", "The learned potential PET-OMat, screening and relaxations of candidate slabs, 3 runs (at most 96 atoms): from 64 s (1 face) to 2.6 min (13 faces) on 16 vCPUs, summing to 5.5 min.", "r²SCAN relaxation in a fixed cell, 7 runs (spin-polarised, cell with vacuum): from 2.8 min (32 atoms, 49 k-points, 4 steps) to 5.0 h (96 atoms, 28 k-points, 6 steps) on 16 vCPUs, summing to 11 h.", "r²SCAN single point, 10 runs (spin-polarised): from 2.6 min (32 atoms, 100 k-points, cell with vacuum) to 24 min (48 atoms, 90 k-points, cell with vacuum) on 16 vCPUs, summing to 1.8 h.", "r²SCAN single point, 3 runs (spin-polarised): from 7.2 min (32 atoms, 765 k-points) to 67 min (96 atoms, 45 k-points, cell with vacuum) on 32 vCPUs (AMD EPYC), summing to 98 min.", "Together these used 251 vCPU-hours.", "These runs were for 7 cuts of its faces together."]}}